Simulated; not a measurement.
{"step": "SiH3Cl* → SiH2Cl* + H*", "covered_by": "Si*, 25 in the cell, or 15.8 a nm²", "face": "PtSi(011)", "about": "Part of a network of reactions for the thermal atomic layer deposition of PtSi on itself. The slab was cut from the crystal at rev-vdW-DF2's lattice (a = 5.657, b = 3.626, c = 5.967 Å), and is 8.2 Å thick, with its lowest 50% of atoms held and Si outermost. In rev-vdW-DF2 it had the lowest surface energy of 37 endings of 9 low-index faces that aren't polar, each in its smallest cell, at chemical potentials midway between those of the film's equilibria with its two neighbouring solids. In rev-vdW-DF2's tests of this slab with Cl, CO and an adatom, a finer k-mesh than the energies' moved an energy of adsorption by up to 0.02 eV (1.4%), and more held layers by 0.11 eV (9.7%), where the percentages are of those energies' mean size.", "method": "Plane-wave PAW DFT in our DFT code. rev-vdW-DF2 made the structures and vibrations, from starts that learned potentials proposed, and r²SCAN+rVV10, optB88-vdW and RPBE are single points on those structures. optB88-vdW is close kin to rev-vdW-DF2, so their agreement shows little. RPBE has no dispersion, so it binds large fragments too weakly, to the slab and to each other. A star marks what is adsorbed. Energies are electronic, with no zero-point energy unless they say so. PET-MAD ran with D3 dispersion. The slab is Pt48Si48, with its lowest 48 atoms held, in a cell of 1.58 nm² by 27.5 Å, with a dipole correction. Its k-mesh is 2×2 shifted for structures and 2×2 shifted for energies, which are extrapolated from a Gaussian smearing of 0.2 eV. Each energy had a search for lower electronic states. rev-vdW-DF2's also tested for a magnet, and the other methods have spin only where it found one. In a bond or a structure the slab's atoms are marked (s) and the layer's (l), and z is from the slab's highest atom under the layer alone. Atoms count as bonded within 1.22 times the sum of their covalent radii plus 0.1 Å, and hollows of different stacking aren't told apart. Wavenumbers are with the slab held still, so by the reduced mass the stretch of a bond to one of its atoms is too low, by up to about half where that atom is much the lighter. The layer is held still too, so the stretch of a heavy atom's bond to one of its light atoms can be several times too low. The layer serves as the surface. Its atoms stay near their places in the lowest arrangement found in which all touch the slab, and none of the slab's moves by over about 1.8 Å. Each energy is taken against that layer alone. Whatever the equation names is added to the whole layer. Whether such a layer would form, or last at a process's temperature, isn't tested here. Each reactant and product is at its lowest found, in a cell of its own with the whole layer. But SiH3Cl* was sought by landing the free molecule, so a lower form may lie behind a barrier. A path may pass through such a form, and the values still count from the given one.", "the_layer_alone_in_rev-vdW-DF2": {"copies_by_their_bonds": {"Si to 1 Pt and 1 Si": 13, "Si to 1 Si": 7, "Si to 1 Pt and 2 Si": 2, "Si to 2 Pt and 1 Si": 2, "no bond to the slab": 1}, "contacts_of_bonding_length_between_copies": {"Si–Si": 39}, "it_rebuilds_the_face": "It moves atoms of the slab by up to about 0.8 Å."}, "search": "The learned potential PET-MAD began 18 scans and 40 guesses with the bonds half made, and refined the lowest. DFT tried 3 of its lowest paths, and a lower one may exist. Moves between sites are taken to be faster than the step.", "known_errors": ["Against 15 barriers of small molecules on Ru, Rh, Ir and NiAl, derived from measurements (three are those of functionals that match molecular beams, one of them RPBE), the mean absolute error was 0.41 eV (46% of the mean size) in rev-vdW-DF2, 0.50 (55%) in r²SCAN+rVV10, 0.35 (39%) in optB88-vdW and 0.16 (18%) in RPBE. On average rev-vdW-DF2 put the 7 from the gas 0.56 eV (77%) too low, the 5 splittings on the surface 0.29 eV (31%) too low and the 3 recombinations 0.28 eV (22%) too high. In rev-vdW-DF2, 29 differences between them of over 0.2 eV (0.87 on average) were 58% off, and 86% had the right sign. So rev-vdW-DF2 missed our pass mark (0.2 eV and 25%, with differences under 50% off and 85% right in sign). RPBE met it. Trends between faces are barely tested. No measured case had a halogen, a precursor or a large ligand, or was on Mo or a silicide.", "That check is of clean faces. Among spectators only two values were checked, water's binding among O on Ru and CO's barrier to burning among O on Rh (with 0.44 of a layer, against the measured 0.5), and the mean absolute error was 0.18 eV (20% of the mean size) in rev-vdW-DF2, 0.33 (37%) in r²SCAN+rVV10, 0.18 (21%) in optB88-vdW and 0.27 (30%) in RPBE. These are too few for a pass.", "A lower arrangement may exist. A fragment that is no step's reactant has seldom had such a start.", "Of 161 random states and tops on covered faces, a search twice as long from another seed found one lower by over 0.1 eV for 29 (18%), by 1.12 eV at most, and only a higher one for 25. It found one for 1 of the 2 that had none.", "In 14 random cases with no spin in the narrower cells, VASP's r²SCAN+rVV10 gave the saddles' heights over their two ends within 0.008 eV of this program's on average (1.0% of their mean size), and 0.04 eV at worst."], "outcome": "The top is a saddle that was converged on DFT's forces, with a negative curvature along its mode. DFT relaxations from its two sides gave the structures before and after it. Those could stop at 0.05 eV/Å, so either may be a shelf and no true minimum.", "top_above_the_reactants_eV": {"covered": {"rev-vdW-DF2": 0.58, "r²SCAN+rVV10": 0.58, "optB88-vdW": 0.6, "RPBE": 0.57, "range": "0.03 eV, 5% of their mean size (0.02 eV without RPBE)"}, "clean": {"rev-vdW-DF2": 0.33, "r²SCAN+rVV10": 0.29, "optB88-vdW": 0.4, "RPBE": 0.37}}, "top_above_the_free_molecule_eV": {"covered": {"rev-vdW-DF2": 0.2, "r²SCAN+rVV10": 0.2, "optB88-vdW": 0.16, "RPBE": 0.77, "range": "0.61 eV, 183% of their mean size (0.04 eV without RPBE)", "signs": "agree"}, "clean": {"rev-vdW-DF2": 0.01, "r²SCAN+rVV10": -0.06, "optB88-vdW": 0.0, "RPBE": 0.56}}, "top_above_the_products_eV": {"covered": {"rev-vdW-DF2": 1.79, "r²SCAN+rVV10": 1.75, "optB88-vdW": 2.04, "RPBE": 1.61, "range": "0.43 eV, 24% of their mean size (0.29 eV without RPBE)"}, "clean": {"rev-vdW-DF2": 1.64, "r²SCAN+rVV10": 1.88, "optB88-vdW": 1.64, "RPBE": 1.72}}, "reaction_energy_eV": {"covered": {"rev-vdW-DF2": -1.21, "r²SCAN+rVV10": -1.17, "optB88-vdW": -1.44, "RPBE": -1.04, "range": "0.40 eV, 33% of their mean size (0.27 eV without RPBE)", "signs": "agree"}, "clean": {"rev-vdW-DF2": -1.31, "r²SCAN+rVV10": -1.59, "optB88-vdW": -1.24, "RPBE": -1.35}}, "rise_of_the_top_from_the_clean_face_eV": {"rev-vdW-DF2": 0.19, "r²SCAN+rVV10": 0.27, "optB88-vdW": 0.15, "RPBE": 0.21, "range": "0.12 eV, 59% of their mean size (0.12 eV without RPBE)", "signs": "agree"}, "rates": {"about": "By transition-state theory, at kT/h over the highest in free energy of the top and the two sides, with no tunnelling, diffusion or count of equivalent paths. Where two fragments meet, a constant is per site, and is to be multiplied by both coverages. The adsorbate's atoms vibrate harmonically on a rigid slab, with imaginary modes and those under 50 cm⁻¹ raised to that, which understates the entropy of what is loosely bound. They leave out the layer's own vibrations and the entropy of its arrangements.", "°C": [200, 300, 400], "forward": {"rev-vdW-DF2_zero_point_change_to_the_top_eV": -0.06, "rev-vdW-DF2_prefactor_over_the_top_at_300_°C_per_s": "3.1e+11", "log10_rate_constant_per_s": {"rev-vdW-DF2": [6.0, 6.9, 7.6], "r²SCAN+rVV10": [5.9, 6.9, 7.6], "optB88-vdW": [5.7, 6.7, 7.4], "RPBE": [6.0, 7.0, 7.7], "range": [0.3, 0.3, 0.3], "range_without_RPBE": [0.3, 0.2, 0.2]}}, "backward": {"rev-vdW-DF2_zero_point_change_to_the_top_eV": -0.05, "rev-vdW-DF2_prefactor_over_the_top_at_300_°C_per_s": "3.7e+12", "log10_rate_constant_per_s": {"rev-vdW-DF2": [-6.0, -2.7, -0.4], "r²SCAN+rVV10": [-5.6, -2.4, -0.2], "optB88-vdW": [-8.7, -5.0, -2.3], "RPBE": [-4.1, -1.2, 0.9], "range": [4.6, 3.8, 3.2], "range_without_RPBE": [3.1, 2.6, 2.1]}}, "from_the_gas": {"about": "Of an ideal gas that is trapped at every collision, and then either leaves or takes this step, on 15 sites a nm².", "collisions_per_site_and_s_at_10_Pa": [9900.0, 9000.0, 8300.0], "log10_chance_per_collision": {"rev-vdW-DF2": [-5.5, -5.1, -4.7], "r²SCAN+rVV10": [-5.5, -5.1, -4.7], "optB88-vdW": [-5.0, -4.6, -4.3], "RPBE": [-11.5, -10.0, -8.9], "range": [6.5, 5.4, 4.6], "range_without_RPBE": [0.5, 0.5, 0.4]}}}, "in_rev-vdW-DF2": {"apart": {"SiH3Cl*": "no bond to the slab", "H*": "H to 1 Si", "SiH2Cl*": "Si to 1 Si"}, "along_the_path": {"before": {"eV_against_the_top_on_the_structures_mesh": -0.53, "parting_Si1–H2_Å": 1.49, "bonded": "no bond to the slab"}, "top": {"eV_against_the_top_on_the_structures_mesh": 0.0, "parting_Si1–H2_Å": 1.62, "bonded": "Si to 1 Si; H to 1 Si"}, "after": {"eV_against_the_top_on_the_structures_mesh": -1.18, "parting_Si1–H2_Å": 2.86, "bonded": "Si to 1 Si; H to 1 Si"}}, "at_the_top": {"bonds_to_the_slab_Å": {"Si1–Si(l)": [2.73], "H2–Si(l)": [1.8]}, "own_bonds_Å": {"Si1–H2": 1.62, "Si1–H3": 1.5, "Si1–H4": 1.49, "Si1–Cl5": 2.11}, "bader_charge_e": -0.24, "bader_charges_e": {"Si1": 2.38, "H2": -0.61, "H3": -0.63, "H4": -0.63, "Cl5": -0.75}, "work_function_eV": {"the_layer_alone": 4.58, "with_it": 4.73}, "wavenumbers_cm-1": "206i 28 72 89 124 241 451 542 658 762 884 956 1458 2093 2129", "structure_Å": "Si1 0.00 0.00 4.51; H2 0.96 -0.85 3.51; H3 0.57 -0.71 5.70; H4 0.54 1.39 4.50; Cl5 -2.02 -0.06 5.10; Si(l) -0.90 0.60 2.01; Si(l) 1.90 -0.98 1.98"}}, "notes": ["SiH3Cl* is taken as it lands from the gas, with no full bond from its Si to the slab. A form with one may be much lower, and may be the one in which it lands on another face.", "In RPBE the reactant lies above the free molecule at this structure, so barriers and rates from that state mean little there."], "doubts": ["Some of these results are doubtful; see the notes after them."], "notes_on_the_results": {"doubts": ["H* moves distant atoms of the slab or the layer by up to 0.87 Å, so its energy may include a change of the face itself.", "In rev-vdW-DF2 1 of 5 starts of H* didn't stay as they were. The lowest of those moved an atom of the surface by 1.7 Å, 0.22 eV below the given state, which may be short-lived.", "SiH2Cl* moves distant atoms of the slab or the layer by up to 0.87 Å, so its energy may include a change of the face itself."]}, "run_times": ["a search for a fragment's layers with the learned potential PET-MAD (124 atoms): 2,722 s on 16 vCPUs (AMD EPYC).", "anneals by molecular dynamics, and relaxations with a learned potential, and not DFT (121 atoms): 119 s on one shared H100.", "relaxations with a learned potential, and not DFT (121 atoms): 1 s on one shared H100.", "rev-vdW-DF2 relaxation of a slab in our DFT code, 5 runs (121 atoms): 112 to 180 s each on 16 vCPUs (AMD EPYC).", "rev-vdW-DF2 single point on a slab in our DFT code, with a search for lower electronic states, 4 runs (121 to 126 atoms): 43 to 1,263 s each on 16 vCPUs (AMD EPYC, Intel Xeon).", "a search for a fragment's poses with the learned potential PET-MAD (126 atoms): 406 s on 16 vCPUs (Intel Xeon).", "a search for a step's saddles with the learned potential PET-MAD (126 atoms): 1,997 s on 16 vCPUs (Intel Xeon).", "rev-vdW-DF2 search for a saddle and its ends in our DFT code, with the learned potential PET-MAD choosing the steps (126 atoms): 5,757 s on 16 vCPUs (Intel Xeon).", "r²SCAN+rVV10 single point on a slab in our DFT code, with a search for lower electronic states, 2 runs (121 to 126 atoms): 398 to 451 s each on 16 vCPUs (Intel Xeon).", "optB88-vdW single point on a slab in our DFT code, with a search for lower electronic states, 2 runs (121 to 126 atoms): 41 to 75 s each on 16 vCPUs (AMD EPYC, Intel Xeon).", "RPBE single point on a slab in our DFT code, with a search for lower electronic states, 2 runs (121 to 126 atoms): 35 to 62 s each on 16 vCPUs (AMD EPYC, Intel Xeon).", "rev-vdW-DF2 force constants of an adsorbate by finite differences in our DFT code (126 atoms): 969 s on 16 vCPUs (Intel Xeon)."]}